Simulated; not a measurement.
{"formula": "Cs2PoI6", "space_group": "Fm-3m", "property": "surface energy and band edges", "of": {"face": "(1 1 0)", "termination": "half a plane of I, with Cs2PoI2 at 2.12 Å beneath it as cut"}, "method": {"name": "r²SCAN+rVV10 on a slab, with HSE06 for the band edges that are marked so", "program": "dft", "known_error": "In our tests on ten faces, ionisation energies were on average 0.4 eV off in HSE06 and 0.8 in r²SCAN, and up to 1.1 and 1.7 too low (MgO), and seven faces' affinities 0.3 and 0.4 eV off on average, and up to 0.9 and 1.2; the surface energy is untested."}, "notes": ["The cut leaves half of one plane on each side, and a face that ends in a whole plane can have very different values.", "The cut breaks 12.2 Cs–I (4.17 Å) bonds per nm², for the two new faces together.", "The remaining notes are on the crystal's structure and ground state.", "Nearly all the compounds of Po from which the hull is built are copies of like elements' compounds, so a missing competing phase is likelier than usual.", "Without spin–orbit coupling, the gap in r²SCAN+rVV10 of a compound of Pb, Bi or Po can be far wider than the real one, as it is in PbTe and Bi₂Te₃.", "With spin–orbit coupling a gap in r²SCAN+rVV10 is usually too narrow, so it needn't be nearer the real one than the gap without."], "values": {"surface_energy_J_per_m2": 0.16, "ionisation_energy_eV": 6.29, "electron_affinity_eV": 4.61, "ionisation_energy_hse06_eV": 6.66, "electron_affinity_hse06_eV": 4.48, "gap_at_face_eV": 1.69, "tensile_surface_stress_averaged_over_directions_N_per_m": 0.0, "outer_atoms_move_out_from_slab_middle_A": {"I": -0.04}}, "structure": {"cell": {"a": 11.786}, "sites": [["Cs", "8c", 0.25, 0.25, 0.25], ["Po", "4a", 0, 0, 0], ["I", "24e", 0.2542, 0, 0]], "relaxed_in": "r²SCAN+rVV10", "starting_structure": "a calculated one from the Materials Cloud three-dimensional crystals database, as copied in the data set Massive Atomic Diversity", "slab": {"atoms": 45, "thickness_A": 20.8, "surface_cell": {"a": 8.33, "b": 11.79, "gamma": 90.0}}}, "ground_state": {"method": "r²SCAN+rVV10", "program": "dft", "energy_above_hull_meV_per_atom": 0, "magnetic_order": "none"}, "notes_on_the_results": {"notes": ["The values leave out spin–orbit coupling, which takes the crystal's gap from 1.69 to 1.10 eV, and can move both band edges.", "The slab is bare and stoichiometric. A learned potential (PET-MAD) chose its cut and starting positions, from which r²SCAN+rVV10 relaxed it, with its middle held. A reconstruction may have been missed."]}, "run_times": {"this_property": ["The learned potential PET-MAD, first guess at the structure, which DFT may not use (9 atoms): 16 s on 4 vCPUs (AMD EPYC).", "The learned potential PET-MAD, screening and relaxations of candidate slabs, 3 runs (at most 128 atoms): from 38 s (1 face) to 1.8 min (7 faces) on 16 vCPUs, summing to 3.3 min.", "r²SCAN+rVV10 relaxation in a fixed cell, 5 runs (cell with vacuum): from 57 s (27 atoms, 4 k-points, 2 steps) to 6.2 min (45 atoms, 4 k-points, 3 steps) on 16 vCPUs, summing to 16 min.", "r²SCAN+rVV10 single point, 6 runs: from 22 s (9 atoms, 36 k-points) to 3.4 min (27 atoms, 9 k-points, cell with vacuum) on 4 vCPUs, summing to 8.2 min.", "r²SCAN+rVV10 single point, 4 runs (cell with vacuum): from 50 s (27 atoms, 4 k-points) to 3.5 min (36 atoms, 6 k-points) on 16 vCPUs (AMD EPYC), summing to 7.2 min.", "r²SCAN+rVV10 single point with band energies, 2 runs (cell with vacuum): 52 s (27 atoms, 9 k-points, bands at 7 k-points) and 4.7 min (45 atoms, 6 k-points, bands at 14 k-points) on 16 vCPUs (AMD EPYC).", "r²SCAN+rVV10 single point with band energies, 2 runs (9 atoms, bands at 1 k-point): 18 s (16 k-points) and 22 s (3×3×3 k-mesh) on 4 vCPUs.", "HSE06 single point with band energies (9 atoms, 3×3×3 k-mesh, bands at 1 k-point): 18 s on 16 vCPUs (AMD EPYC).", "HSE06 single point, 2 runs (4 k-points, cell with vacuum): 4.6 min (18 atoms) and 38 min (27 atoms) on 16 vCPUs (AMD EPYC).", "Together these used 21 vCPU-hours.", "These runs were for 3 cuts of its faces together."]}}